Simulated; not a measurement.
{"formula": "V4Mo2Cr3", "space_group": "P-3m1", "property": "optical response and colour of a metal", "method": {"name": "r²SCAN", "program": "dft", "known_error": "In our tests on 21 metals, its reflectance near 633 nm missed the measured one by 4 percentage points in the median, but by 19 to 28 in copper, TiN and AuAl₂, and in an earlier test by 38 in VN."}, "notes": ["The spectrum is that of independent particles, without local fields or spin–orbit coupling. The free electrons' damping isn't calculated, but taken as 0.1 eV. The transitions between bands are smeared by 0.1 eV, and their lifetimes, which would smooth peaks and dips, are left out.", "A reflectance is a flat surface's at normal incidence, and the colour is that of its mirror reflection in daylight. They and ε are means over polarisations. The film is free-standing and has that mean ε, and the sunlight is AM1.5G. The sphere is far smaller than the wavelength, and a value for a range is a mean over photon energy. The dip is the lowest clear local minimum from 390 to 750 nm, and its place is only rough.", "These are the figures of the magnetic order that is given, and can change much with that order. The plasma energy and colour can be far off if the moments are false. Its magnetic order, with its orbitals, has less symmetry than the structure, and so adds to any difference between polarisations. Domains, or warmth, would average that part out.", "The lowest plasmon is taken as the first energy at which ε₁ rises through zero with an ε₂ under 2, or under 5 if that zero is sharp. The strongest peak of energy loss can lie far higher. Over 8 eV ε₁ often grazes zero, so the plasmon can be many eV wide, and another zero could have counted. Its energy hasn't been tested against measurement.", "The remaining notes are on the crystal's structure and ground state.", "r²SCAN puts the magnetic metals Cr, Fe and Co too low in energy beside many of their compounds, so one that has been made can seem unstable, most of all where that element is among its competing phases.", "r²SCAN can give a metal moments that are too large, or that the real one lacks, and can choose the wrong order."], "structure": {"cell": {"a": 4.196, "c": 7.944}, "sites": [["V", "2c", 0, 0, 0.3321], ["V", "2d", "1/3", "2/3", 0.1096], ["Mo", "2d", "1/3", "2/3", 0.777], ["Cr", "1a", 0, 0, 0], ["Cr", "2d", "1/3", "2/3", 0.4491]], "relaxed_in": "r²SCAN", "starting_structure": "a calculated one from the Alexandria database"}, "values": {"unscreened_plasma_energy_of_free_electrons_eV": 4.36, "least_unscreened_plasma_energy_over_polarisations_eV": 4.19, "polarisation_of_plasmon_and_onset": "none, as they are those of the mean ε", "lowest_plasmon_eV": 10.63, "interband_onset_eV": null, "reflectance_percent": {"450 nm": 58, "550 nm": 60, "633 nm": 61, "650 nm": 62}, "permittivity_at_633_nm": {"ε1": 1.6, "ε2": 35}, "dip_in_reflectance": {"wavelength_nm": 440, "reflectance_percent": 58}, "interband_ε2": {"0.5 eV": 82, "0.75 eV": 41, "1 eV": 43, "1.25 eV": 39, "1.5 eV": 37, "2 eV": 34, "3 eV": 27, "5 eV": 12}, "colour_CIELAB": {"L*": 82, "a*": 0, "b*": 2, "C*": 2}, "sunlight_absorbed_by_an_opaque_piece_percent": 37, "daylight_through_a_10_nm_film_percent": 13, "width_of_hyperbolic_range_eV": 0.0, "absorption_of_a_small_sphere_in_water_um2_per_um3": {"400 to 700 nm": 8.8, "700 to 1350 nm": 3.5}, "mean_interband_ε2_from_800_to_2500_nm": 44}, "ground_state": {"method": "r²SCAN", "program": "dft", "energy_above_hull_meV_per_atom": 65, "magnetic_order": "ferrimagnetic"}, "notes_on_the_results": {"notes": ["The free electrons' plasma energy is 4.36 eV (4.4 across c and 4.2 along c). The mean ε₁ first rises through zero at 0.96 eV, but with an ε₂ of 44 that is too damped to count as a plasmon. The lowest zero that is sharp, or has little loss, is the plasmon at 10.63 eV.", "Up to 8 eV, the mean ε₂ of the transitions between bands has a local peak of 4.1 at 7.3 eV. It is already over 1 at 0.3 eV, the lowest energy that is looked at, so no onset is given. A clear window, in which it stays under 1 just above the plasmon, is looked for only where the plasmon lies under 5 eV.", "The absorption of a small sphere of it in water has no strong, clear peak between 0.5 and 5 eV, but rises to 31 μm² per μm³ by 5 eV. The sphere's plasmon needs ε₁ near −3.5 and a small ε₂.", "From 2.35 eV to 3.04 eV, ε₁ is negative for one polarisation and positive for another, and that is the widest of several such stretches. But to count as hyperbolic it has to be larger in size than ε₂ in both, and no such range is 0.05 eV wide. Within that stretch it comes nearest at 2.51 eV, where ε is 1.2 + 29i across c and −1.3 + 29i along c."]}, "run_times": {"this_property": ["r²SCAN single point with independent-particle optics (9 atoms, 1,176 k-points, 147 bands, k·p interpolation between the k-points, spin-polarised): 1.7 min on 16 vCPUs (AMD EPYC)."]}}